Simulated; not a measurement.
{"material": "perovskite BaTiO₃ with 1 Bi for Ba and 1 Na for Ba in 8 formula units, in the lowest arrangement found, stress-free", "wanted": "its permittivity, soft modes and gap, as a capacitor's dielectric", "series": ["perovskite ATiO₃ with 1 Bi for A and 1 Na for A in 8 formula units, in the lowest arrangement found, stress-free: A changes", "perovskite BaTiO₃ with 1 M for Ba and 1 Na for Ba in 8 formula units, in the lowest arrangement found, stress-free: M changes", "perovskite BaTiO₃ with 1 Bi for Ba and 1 M for Ba in 8 formula units, in the lowest arrangement found, stress-free: M changes", "perovskite BaTiO₃ with 1 Bi for Ba in 8 formula units, made neutral, in the lowest arrangement found, stress-free: what makes it neutral changes", "perovskite BaMO₃ with 1 Bi for Ba and 1 Na for Ba in 8 formula units, in the lowest arrangement found, stress-free: M changes"], "method": "Plane-wave PAW DFT in VASP 6.6.1 (a patched build, r10), at 0 K and without spin, in a neutral periodic cell, Ba₆BiNaTi₈O₂₄. It has a cutoff of 600 eV, mostly the GW potentials, a correction for Pulay stress, and 8 k-points, moved a quarter of a step off Γ. The learned potential PET-MAD relaxed all 3 distinct arrangements of the added and missing atoms. It then searched for distortions from 40 shaken starts, and PBEsol relaxed its lowest 3 minima and went on from the lowest. Each functional relaxed the atoms and the lattice itself, and went on downhill wherever a vibration at Γ was unstable, alone or with a strain, whose stiffness was taken from the learned potential. So only distortions with this cell's period were tried. Force constants are by central differences: along all 117 directions in PBEsol, and along the soft and polar ones (16 in r²SCAN+rVV10 and 17 in the LDA) in the others, with PBEsol's between the rest. Optical permittivities and Born charges are by perturbation theory, which VASP doesn't have for meta-GGAs. So each permittivity that is labelled r²SCAN+rVV10 has that functional's structure and forces, but PBEsol's optical part and Born charges on that structure. For fields of 1 MV/cm, the atoms are relaxed at fixed strain under the field's forces on their zero-field Born charges, with the symmetry that the field leaves. Gaps are on a finer mesh through Γ. A hybrid's is for the r²SCAN+rVV10 structure, as PBEsol's gap there plus the hybrid's change from it on a coarse mesh. The dielectric-dependent hybrid is PBE0 with its share of exact exchange set to 1 over PBEsol's mean optical permittivity there. In r²SCAN+rVV10 the force on an atom of Na has a numerical ripple as it crosses the real-space grid. That was measured by sliding the whole crystal rigidly, at one k-point, and taken off the force constants, though some of it remains in the structure and in the values in a field. ", "definitions": "Permittivities are relative and at fixed strain, for one domain with classical ions at 0 K, and have no part from moving walls, hopping defects or carriers. a, b and c are the conventional axes of the ideal perovskite structure, as this cell deforms them. Where it shears them, values along a, b and c are along the three perpendicular directions that lie nearest to them. A mean is a third of the trace. A numerical range is for every force constant being 0.1 eV/Å² stiffer or softer, and a permittivity is given as over a value where a direction that carries a dipole is too flat to resolve. The permittivity between two fields is the change in electric displacement over the change in field, each applied to the relaxed cell. An axis's soft mode is the lowest transverse vibration that gives at least a tenth of the ions' permittivity along it, or else the one that gives most. Where several give about a tenth, a slight change in the forces can change which that is. A negative frequency is an imaginary one. A polar distortion is one that allows a polarisation which the ions on their ideal sites wouldn't, and may be only a dopant's off-centring. Shifts are from the nearest ideal sites, less the anions' mean shift. Their polarisation has no part from the electrons, and includes that of the atoms that move around a dopant or vacancy, which isn't ferroelectricity. Space groups hold within 0.012 Å, and coordinations are Hoppe's effective ones. A cell's framework is the bonds of the cations on Ti's sites, up to 1.3 times each one's mean length. The cell counts as its phase while it keeps most of the ideal framework's bonds, gains few others, and keeps roughly its shape, so it may be tilted, distorted, or rebuilt around a dopant.", "known_errors": ["Against measurements, where the first method is judged by marks that were set beforehand. In these checks alone, a cell with any polar distortion counts as having a 1/ε of 0, since none of the measured crystals is ferroelectric.", "1/ε of titanates and KTaO₃ at room temperature, in r²SCAN+rVV10, PBEsol and the LDA: 5 values are off by a mean 46%, 61% and 32%, or with signs −43%, −61% and −12% (mark 20%). That misses. Scored again afterwards, with each polar cell's own permittivity: 5 values are off by a mean 36%, 42% and 32%, or with signs −33%, −41% and −12%.", "1/ε of rutile, titanates and BaZrO₃ under 50 K, in r²SCAN+rVV10, PBEsol and the LDA: 6 values are off by a mean 32%, 49% and 31%, or with signs −27%, −49% and −2.7% (mark 20%). That misses.", "1/ε between undoped oxides or their axes, in r²SCAN+rVV10, PBEsol and the LDA: 20 changes are off by 23%, 24% and 26% of their mean size (mark 50%); the sign is right in 20, 20 and 20 of 20 (mark 80%). That passes. Scored again afterwards, with each polar cell's own permittivity: 20 changes are off by 24%, 26% and 26% of their mean size; the sign is right in 20, 19 and 20 of 20.", "1/ε with doping or alloying, in rutile, perovskites and MgO, where Al in rutile has only a sign, in r²SCAN+rVV10, PBEsol and the LDA: 7 changes are off by 132%, 122% and 136% of their mean size (mark 50%); the sign is right in 8, 5 and 7 of 10 (mark 80%). That misses. Scored again afterwards, with each polar cell's own permittivity: 7 changes are off by 62%, 72% and 63% of their mean size; the sign is right in 8, 6 and 7 of 10.", "Whether a crystal, alloy or strained film is ferroelectric when cold, in r²SCAN+rVV10, PBEsol and the LDA: it's right in 17, 15 and 17 of 19 (mark 80%). That passes.", "SrTiO₃'s permittivity between ±1 MV/cm at room temperature, from a fit that is probably extrapolated, and which of two directions in rutile a field lowers more, in r²SCAN+rVV10, PBEsol and the LDA: 1 value is off by 39%, 54% and 17%, or with signs 39%, 54% and 17% (mark 30%); the sign is right in 1, 1 and 1 of 1 (mark 100%). That misses.", "Undoped oxides' soft modes at room temperature, in r²SCAN+rVV10, PBEsol and the LDA: 11 values are off by a mean 17%, 27% and 15%, or with signs −14%, −27% and −9% (mark 15%). That misses.", "Undoped oxides' lattice constants at room temperature, in r²SCAN+rVV10, PBEsol and the LDA: 12 values are off by a mean 0.2%, 0.3% and 1.2%, or with signs −0.2%, −0.3% and −1.2% (mark 0.5%). That passes.", "Undoped oxides' optical permittivity, which for the first method is PBEsol's on its structure, in r²SCAN+rVV10, PBEsol and the LDA: 7 values are off by a mean 15%, 16% and 15%, or with signs 15%, 16% and 15% (mark 10%). That misses.", "Undoped oxides' gaps, mostly optical ones, in HSE06, the dielectric-dependent hybrid, r²SCAN+rVV10, PBEsol and the LDA: 18 values are off by a mean 8%, 6%, 29%, 42% and 40%, or with signs −2.6%, 3.0%, −29%, −42% and −40% (mark 10%); 11 changes are off by 38%, 20%, 38%, 48% and 43% of their mean size (mark 50%); the sign is right in 10, 11, 10, 9 and 10 of 11 (mark 80%). That passes.", "A ferroelectric cell's permittivity is that of one frozen domain. So a dopant or strain that makes it more polar can lower it here, and yet raise it at room temperature, by bringing the Curie point nearer. No such permittivity has a check against measurements.", "A finer k-mesh moved a soft mode's force constant by up to 0.1 eV/Å² in rutile, anatase and SrTiO₃, which is about 3% of a permittivity of 100, and 30% of one of 1,000. Equivalent axes can differ by as much. Four cases were repeated whole on finer meshes, which moved their gaps by under 1%.", "In the first 63 repeats in Quantum ESPRESSO, with other potentials, PBEsol's 1/ε differed by a median 3%. Soft crystals differed more: KTaO₃'s permittivity was about 330 here and 2,500 there, and BaO's 109 and 75.", "A doped cell is one arrangement, and not an average over them. So the arrangement, and the cell's shape, can decide the sign of a change, and of a trend with the share.", "The learned potential slightly favours polar forms. Of the first 135 cells that were searched again from another seed, two ended lower, by 1 and 4 meV per formula unit. "], "doubts": ["Some of these results are doubtful; see the notes after them."], "static_permittivity_along_a_b_c": {"r²SCAN+rVV10": [486, 20.1, 486], "PBEsol": [378, 22.4, 378], "LDA": [469, 26.2, 469]}, "mean_static_permittivity": {"r²SCAN+rVV10": 331, "PBEsol": 260, "LDA": 322}, "principal_static_permittivities": {"r²SCAN+rVV10": [19.3, 464, 510], "PBEsol": [21.5, 350, 407], "LDA": [26.2, 469, 469]}, "optical_permittivity_along_a_b_c": {"PBEsol on the r²SCAN+rVV10 structure": [6.21, 5.45, 6.21], "PBEsol": [6.25, 5.53, 6.25], "LDA": [6.43, 5.82, 6.43]}, "along c (the most polarisable axis in PBEsol)": {"static_permittivity's_numerical_range": {"r²SCAN+rVV10": [374, 710], "PBEsol": [310, 491], "LDA": [376, 630]}, "permittivity_between_fields_of_±1_MV_per_cm": {"r²SCAN+rVV10": 133, "PBEsol": 143, "LDA": 149}, "polarisation_gained_in_each_field_uC_per_cm2": {"r²SCAN+rVV10": [9.76, 13.59], "PBEsol": [9.93, 15.22], "LDA": [13.13, 13.13]}, "energy_stored_in_each_field_J_per_cm3": {"r²SCAN+rVV10": [3.62, 3.83], "PBEsol": [3.98, 4.25], "LDA": [4.82, 4.82]}}, "soft_mode_along_a_b_c_per_cm": {"r²SCAN+rVV10": [50, 176, 50], "PBEsol": [53, 167, 53], "LDA": [50, 176, 50]}, "its_share_of_the_ions'_permittivity": {"r²SCAN+rVV10": [0.46, 0.32, 0.46], "PBEsol": [0.35, 0.32, 0.35], "LDA": [0.67, 0.24, 0.67]}, "the_cell's_lowest_and_highest_optical_vibration_per_cm": {"PBEsol": [53, 791]}, "gap_eV": {"r²SCAN+rVV10": 2.21, "PBEsol": 1.85, "LDA": 1.84, "HSE06": 3.38, "dielectric-dependent hybrid": 3.37}, "dielectric-dependent_hybrid's_share_of_exact_exchange": 0.168, "space_group": {"r²SCAN+rVV10": "Cm, with a polar distortion", "PBEsol": "Cm, with a polar distortion", "LDA": "P4mm, with a polar distortion"}, "a_b_c_A": {"r²SCAN+rVV10": [3.936, 4.104, 3.936], "PBEsol": [3.927, 4.084, 3.927], "LDA": [3.902, 3.998, 3.902]}, "angles_deg": {"r²SCAN+rVV10": [90.0, 90.0, 90.0], "PBEsol": [90.0, 90.0, 90.0], "LDA": [90.0, 90.0, 90.0]}, "volume_per_formula_unit_A3": {"r²SCAN+rVV10": 63.57, "PBEsol": 62.98, "LDA": 60.87}, "mean_polar_shift_of_Ti_along_a_b_c_A": {"r²SCAN+rVV10": [-0.009, 0.226, 0.009], "PBEsol": [-0.012, 0.217, 0.012], "LDA": [0.0, 0.177, 0.0]}, "polarisation_of_the_ions'_shifts_by_formal_charges_uC_per_cm2": {"r²SCAN+rVV10": 36.0, "PBEsol": 35.1, "LDA": 30.0}, "mean_angle_at_the_anions_that_join_octahedra_deg": {"r²SCAN+rVV10": 170.1, "PBEsol": 170.3, "LDA": 171.5}, "what_explains_them_in_r²SCAN+rVV10": {"by_element": {"Ba": {"mean_bond_A": 2.814, "shortest_bond_A": 2.699, "coordination": 11.7, "largest_shift_A": 0.2, "mean_PBEsol_born_charge_along_a_b_c_e": [2.76, 2.86, 2.76]}, "Bi": {"mean_bond_A": 2.363, "shortest_bond_A": 2.302, "coordination": 5.2, "largest_shift_A": 0.68, "mean_PBEsol_born_charge_along_a_b_c_e": [4.68, 3.9, 4.68]}, "Na": {"mean_bond_A": 2.625, "shortest_bond_A": 2.5, "coordination": 7.6, "largest_shift_A": 0.56, "mean_PBEsol_born_charge_along_a_b_c_e": [1.16, 1.29, 1.16]}, "Ti": {"mean_bond_A": 1.935, "shortest_bond_A": 1.782, "coordination": 5.0, "largest_shift_A": 0.25, "mean_PBEsol_born_charge_along_a_b_c_e": [6.59, 5.21, 6.59]}, "O": {"largest_shift_A": 0.1, "mean_PBEsol_born_charge_along_a_b_c_e": [-3.13, -2.67, -3.13]}}, "framework's_bonds": {"ideal": 48, "lost": 0, "new": 0}, "valence_edge": {"over_the_mean_potential_at_the_oxygen_cores_eV": 122.51, "elements'_shares": {"O": 0.99}}, "conduction_edge": {"over_the_mean_potential_at_the_oxygen_cores_eV": 124.72, "elements'_shares": {"Ti": 0.95}}}, "changes": {"from": "perovskite BaTiO₃, stress-free", "1000 over the mean static permittivity": {"r²SCAN+rVV10": -17.5, "PBEsol": -14.0, "LDA": -8.1, "methods_agree_on_the_sign": "yes"}, "the permittivity between fields of ±1 MV/cm along the most polarisable axis": {"r²SCAN+rVV10": 79.6, "PBEsol": 76.6, "LDA": -110.0, "methods_agree_on_the_sign": "no"}, "the gap, in eV": {"r²SCAN+rVV10": -0.54, "PBEsol": -0.47, "LDA": -0.29, "HSE06": -0.49, "dielectric-dependent hybrid": -0.51, "methods_agree_on_the_sign": "yes"}}, "r²SCAN+rVV10_structure": {"cell_A": [[7.872, -0.003, 0.0], [-0.002, 8.208, 0.002], [0.0, 0.003, 7.872]], "fractional_positions": {"Ba": "0.9996 0.9992 0.0004; 0.0000 0.5095 0.0001; 0.9999 0.5132 0.5001; 0.4996 0.9962 0.0004; 0.4996 0.9992 0.5004; 0.4999 0.5095 0.5000", "Bi": "0.9993 0.0707 0.5007", "Na": "0.5000 0.5567 0.0000", "Ti": "0.2580 0.2666 0.2420; 0.2581 0.2666 0.7583; 0.2474 0.7651 0.2526; 0.2473 0.7650 0.7503; 0.7417 0.2666 0.2419; 0.7416 0.2666 0.7584; 0.7497 0.7650 0.2527; 0.7496 0.7649 0.7504", "O": "0.2440 0.2397 0.0000; 0.0000 0.2346 0.2623; 0.2471 0.9871 0.2529; 0.2377 0.2346 0.5000; 0.0000 0.2347 0.7377; 0.2467 0.9872 0.7468; 0.2517 0.7465 0.9988; 0.0010 0.7382 0.2463; 0.2520 0.4836 0.2480; 0.2537 0.7382 0.4990; 0.0011 0.7381 0.7522; 0.2520 0.4836 0.7516; 0.7559 0.2396 0.0000; 0.5000 0.2397 0.2560; 0.7532 0.9872 0.2533; 0.7623 0.2347 0.5000; 0.5000 0.2396 0.7441; 0.7537 0.9872 0.7463; 0.7500 0.7468 0.9988; 0.5012 0.7465 0.2483; 0.7484 0.4836 0.2480; 0.7478 0.7381 0.4989; 0.5012 0.7468 0.7500; 0.7483 0.4837 0.7517"}}, "notes_on_the_results": {"doubts": ["In r²SCAN+rVV10, PBEsol and the LDA a vibration that carries a dipole is so soft that the static permittivity along c (the most polarisable axis in PBEsol) is uncertain by more than 20%.", "The functionals end in different space groups, which adds to their differences.", "In r²SCAN+rVV10 and PBEsol a field of 1 MV/cm seems to switch the cell to another polarisation or form, which may even lie slightly lower, so the permittivity between the fields includes that jump, and may not be reversible.", "In r²SCAN+rVV10, PBEsol and the LDA the cell is polar, so its permittivity may be a frozen ferroelectric's, and far from that at room temperature."]}, "run_times": ["a search with the learned potential PET-MAD (40 atoms): 477 s on 16 vCPUs (AMD EPYC).", "PBEsol relaxation in VASP, 4 runs (40 atoms): 344 to 759 s each on 32 vCPUs (AMD EPYC, Intel Xeon).", "PBEsol forces on displaced atoms in VASP, 8 runs (40 atoms): 1,735 to 2,512 s each on 32 vCPUs (AMD EPYC, Intel Xeon).", "r²SCAN+rVV10 relaxation in VASP, 2 runs (40 atoms): 1,935 to 2,340 s each on 32 vCPUs (AMD EPYC, Intel Xeon).", "PBEsol permittivity and Born charges by perturbation theory in VASP, 2 runs (40 atoms): 2,054 to 2,745 s each on 32 vCPUs (AMD EPYC, Intel Xeon).", "r²SCAN+rVV10 forces on displaced atoms in VASP, 4 runs (40 atoms): 938 to 1,780 s each on 32 vCPUs (AMD EPYC, Intel Xeon).", "r²SCAN+rVV10 forces on a crystal that slides across the grid in VASP (40 atoms): 2,004 s on 16 vCPUs (AMD EPYC).", "r²SCAN+rVV10 relaxation under constant forces in VASP, 7 runs (40 atoms): 1,050 to 2,500 s each on 32 vCPUs (AMD EPYC, Intel Xeon).", "r²SCAN+rVV10 levels on a fine mesh in VASP (40 atoms): 1,154 s on 32 vCPUs (AMD EPYC).", "PBEsol relaxation under constant forces in VASP, 2 runs (40 atoms): 647 to 862 s each on 32 vCPUs (AMD EPYC, Intel Xeon).", "PBEsol levels on a fine mesh in VASP, 2 runs (40 atoms): 397 to 488 s each on 32 vCPUs (AMD EPYC, Intel Xeon).", "LDA relaxation in VASP (40 atoms): 979 s on 32 vCPUs (AMD EPYC).", "LDA forces on displaced atoms in VASP (40 atoms): 754 s on 32 vCPUs (Intel Xeon).", "LDA permittivity and Born charges by perturbation theory in VASP (40 atoms): 1,944 s on 32 vCPUs (AMD EPYC).", "LDA relaxation under constant forces in VASP (40 atoms): 559 s on 32 vCPUs (Intel Xeon).", "LDA levels on a fine mesh in VASP (40 atoms): 686 s on 32 vCPUs (AMD EPYC).", "HSE06 single point in VASP (40 atoms): 1,038 s on 32 vCPUs (AMD EPYC).", "dielectric-dependent hybrid single point in VASP (40 atoms): 1,044 s on 32 vCPUs (Intel Xeon)."]}